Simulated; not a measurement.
{"formula": "CsRbAgAs", "space_group": "P2_1/m", "property": "orbital make-up of the electronic states", "method": {"name": "r²SCAN+rVV10, with Löwdin's projections of the states", "program": "our DFT code", "known_error": "In our tests on 61 crystals, our DFT code and VASP agreed within 0.05 eV on a centre and 1 point on a share nine times in ten, but another choice of orbitals often changes a share by 10 to 60% of itself, and typically moves a centre by 0.1 eV, or by 0.3 for an early metal's d and 0.7 for a metal's p."}, "notes": ["Our DFT code projects the states on free atoms' orbitals, made orthogonal by Löwdin's method, and our own script averages over energy, so counts and shares are approximate.", "A shell's centre is the mean energy of the middle 80% of its filled states, over all its element's atoms, and its marks are the means around their 10% and 90% points. Its count includes its share of the bonds, so a formally empty shell has one too.", "The shares of the highest filled and the lowest empty state are means over any states that are degenerate with them. Those within 0.3 eV can differ, since a flatter band nearby can outweigh that state.", "The empty d shell of Cs isn't projected on, so the other atoms' shares take in part of that weight.", "These states are calculated without spin–orbit coupling, which would split Cs 5p and Rb 4p.", "The remaining notes are on the crystal's structure and ground state.", "The gap in r²SCAN+rVV10 is typically 20 to 30% too narrow, by our tests."], "caution": "Some of these results are doubtful; see the notes after them.", "values": {"filled_shells": {"Cs 5p": {"electrons_per_atom": 6.0, "centre_eV": -9.65, "lower_mark_eV": -10.2, "upper_mark_eV": -9.2}, "Rb 4p": {"electrons_per_atom": 6.0, "centre_eV": -12.13, "lower_mark_eV": -12.3, "upper_mark_eV": -11.9}, "Ag 4d": {"electrons_per_atom": 9.8, "centre_eV": -4.01, "lower_mark_eV": -4.5, "upper_mark_eV": -3.4}, "As 4s": {"electrons_per_atom": 1.8, "centre_eV": -9.5, "lower_mark_eV": -10.2, "upper_mark_eV": -6.8}, "As 4p": {"electrons_per_atom": 4.6, "centre_eV": -1.01, "lower_mark_eV": -3.5, "upper_mark_eV": -0.2}}, "shares_within_0.3_eV_of_the_valence_band_top_percent": {"As 4p": 79, "Ag 4d": 7, "the rest": 13}, "shares_within_0.3_eV_of_the_conduction_band_bottom_percent": {"As 4p": 8, "As 4s": 2, "Ag 4d": 1, "the rest": 90}, "shares_of_the_highest_filled_state_percent": {"As 4p": 79, "Ag 4d": 8, "the rest": 13}, "shares_of_the_lowest_empty_state_percent": {"As 4p": 8, "As 4s": 4, "the rest": 88}}, "structure": {"cell": {"a": 6.487, "b": 6.218, "c": 6.991, "beta": 106.41}, "sites": [["Cs", "2e", 0.4535, 0.25, 0.8194], ["Rb", "2e", 0.8051, 0.25, 0.4915], ["Ag", "2a", 0, 0, 0], ["As", "2e", 0.2287, 0.25, 0.2612]], "relaxed_in": "r²SCAN+rVV10", "starting_structure": "a calculated one from the Open Quantum Materials Database"}, "ground_state": {"method": "r²SCAN+rVV10", "program": "our DFT code", "energy_above_hull_meV_per_atom": 1, "magnetic_order": "none"}, "notes_on_the_results": {"notes": ["Energies are from the valence-band top, and states are counted down to −12 eV, or −17 for Cs 5p, Rb 4p, As 4s and As 4p. A shell may have gaps between its marks, so its centre is a mean and needn't be a level. Weight in a distant band can pull a mark far out, and the centre too.", "The highest energy at which Cs 5p holds most of the states is −9.18 eV, with no empty range between that and the next filled states. The highest energy at which Rb 4p holds most of the states is −11.93 eV, and the next band begins 1.60 eV above that.", "The rest of the states lies in shells that aren't named, such as most elements' outer s, or in no orbital, as between the atoms. At the conduction-band bottom it is so large that the named shells are a poor description. Most metals' empty p shells aren't projected on, so their neighbours' counts and shares take in part of that weight."]}, "run_times": {"this_property": ["Our DFT code, r²SCAN+rVV10 single point with density of states (8 atoms, 4×4×4 k-mesh, 9×9×9 k-mesh for the density of states): 14 s on 16 vCPUs (AMD EPYC)."]}}